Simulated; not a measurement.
{"formula": "Cr2SnTe4", "space_group": "Fd-3m", "property": "electric field gradients and quadrupole couplings", "method": {"name": "r²SCAN+rVV10", "program": "dft", "known_error": "In our tests on 74 crystals, none a known magnet or with a U, 83 quadrupole couplings lay typically 10% from the measured ones, but small ones can be far off, and in four salts with nearly degenerate d orbitals Fe's Mössbauer splittings were mostly 1.6 to 3 times too large."}, "notes": ["The gradients are for atoms at rest. Vzz is the tensor's principal value of largest size. A coupling is the size of eQVzz/h, for the isotope's tabulated quadrupole moment Q (Stone, IAEA, INDC(NDS)-0833, 2021).", "Spin–orbit coupling is left out, which can move the gradients at and beside Sn and Te. In our tests it moved some heavy elements' by next to nothing, and Bi's in Bi₂Se₃ by over half.", "The gradients are those of the magnetic state, whose order, uneven filling of the orbitals or slight distortion can give a site a gradient or an asymmetry that the structure's symmetry forbids. Where it makes a site's atoms differ, the largest is given. An NQR line leaves out the hyperfine field of that order, which would split it.", "The remaining notes are on the crystal's structure and ground state.", "r²SCAN+rVV10 can give a metal moments that are too large, or that the real one lacks, and can choose the wrong order."], "caution": "Some of these results are doubtful; see the notes after them.", "values": {"sites": {"Cr": {"Vzz_1e21_V_per_m2": -1.08, "asymmetry": 0.0, "Vzz_axis": "along ⟨111⟩", "isotope": "53Cr", "quadrupole_coupling_size_MHz": 3.91, "highest_NQR_line_MHz": 1.95}, "Sn": {"Vzz_1e21_V_per_m2": 0.0}, "Te": {"Vzz_1e21_V_per_m2": 25.9, "asymmetry": 0.0}}}, "structure": {"origin_choice": 2, "cell": {"a": 11.86}, "sites": [["Cr", "16c", 0, 0, 0], ["Sn", "8b", 0.375, 0.375, 0.375], ["Te", "32e", 0.233, 0.233, 0.233]], "relaxed_in": "r²SCAN+rVV10", "starting_structure": "a calculated one from the Alexandria database"}, "ground_state": {"method": "r²SCAN+rVV10", "program": "dft", "energy_above_hull_meV_per_atom": 92, "magnetic_order": "ferromagnetic"}, "notes_on_the_results": {"notes": ["Among the atoms of Cr, Vzz lies along 4 different directions.", "By Löwdin's projections, Cr's d orbitals hold 4.86 electrons, and dxy + dx²−y² − (dxz + dyz)/2 − dz² is −0.03, with z along the axis of Vzz. These counts move charge from anions to cations, so they compare only between sites with like neighbours, and to about 0.03 electron. A positive imbalance makes Vzz more positive, but uneven p orbitals, which aren't counted, often outweigh it.", "At Te, a coarser mesh of k-points may change the gradient by up to a quarter, or by 0.04 × 10²¹ V/m² where it is small."]}, "run_times": {"this_property": ["r²SCAN+rVV10 single point with electric field gradients, 2 runs (14 atoms, spin-polarised): 19 s (6×6×6 k-mesh) and 56 s (8×8×8 k-mesh) on 16 vCPUs.", "r²SCAN+rVV10 single point (14 atoms, 6×6×6 k-mesh, spin-polarised): 53 s on 16 vCPUs (Intel Xeon).", "Together these used 34 vCPU-minutes."]}}